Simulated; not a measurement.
{"formula": "SiO2", "space_group": "P6_322", "property": "band gap under pressure", "method": {"name": "r²SCAN, from cells of slightly less and more volume with the shape and atoms relaxed, at 0 K", "program": "dft", "known_error": "In our tests of r²SCAN on nine mostly stiff crystals without moments, the gap's dE/d ln V was on average 1.0 eV from the measured one and its dE/dP 7 meV per GPa, though a soft crystal's error per GPa can be many times that."}, "notes": ["The remaining notes are on the crystal's structure and ground state.", "The gap in r²SCAN is typically 20 to 30% too narrow, by our tests."], "caution": "Some of these results are doubtful; see the notes after them.", "values": {"gap_slope_with_pressure_meV_per_GPa": 43.2, "gap_slope_with_log_volume_eV": -1.44, "least_direct_gap_slope_with_log_volume_eV": -1.89, "hydrostatic_bulk_modulus_GPa": 33.3}, "measured": ["Measured on SiO2 (amorphous, fused silica): bulk modulus 37 GPa (298 K, adiabatic).", "Measured on SiO2 (amorphous, vitreous silica): bulk modulus 37.4 GPa (298 K).", "Measured on SiO2 (amorphous, fused quartz): bulk modulus 36.5 GPa (approximate)."], "structure": {"cell": {"a": 5.035, "c": 8.565}, "sites": [["Si", "4f", "1/3", "2/3", 0.063], ["O", "2c", "1/3", "2/3", 0.25], ["O", "6g", 0.4129, 0, 0]], "relaxed_in": "r²SCAN", "starting_structure": "a calculated one from the Materials Project"}, "ground_state": {"method": "r²SCAN", "program": "dft", "energy_above_hull_meV_per_atom": 13, "band_gap_eV": 6.17, "magnetic_order": "none"}, "notes_on_the_results": {"notes": ["With 2% less and more volume (steps of 0.02 in ln V), and the shape and atoms relaxed, the pressure changes by +0.69 and −0.64 GPa, which is a bulk modulus of 33.3 GPa. Each 1% of volume changes a by 0.48% and c by 0.03%.", "The r²SCAN gap changes by +28 meV when squeezed and by −30 meV when stretched, so dE/d ln V is −1.44 eV and dE/dP is 43.2 meV per GPa.", "The least direct gap changes by +37 meV when squeezed and by −38 meV when stretched, so its dE/d ln V is −1.89 eV and its dE/dP is 56.7 meV per GPa.", "Its elastic constants didn't settle whether the structure is mechanically stable, and these results are for it with its symmetry kept.", "The remaining notes are on the crystal's structure and ground state.", "The crystal lies 13 meV per atom above another structure of this formula, a measured one (COD 9005017) in space group P3_221."]}, "run_times": {"this_property": ["r²SCAN relaxation in a fixed cell, 5 runs (12 atoms, 320 k-points): from 5 s (3 steps) to 10 s (4 steps) on 16 vCPUs, summing to 36 s.", "r²SCAN single point with band energies, 3 runs (12 atoms, 75 k-points, bands at 24 k-points): 7 s each on 4 vCPUs (AMD EPYC), summing to 21 s.", "Together these used 11 vCPU-minutes."]}}